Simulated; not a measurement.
{"formula": "InSn2Se4", "space_group": "I-42d", "property": "band gap", "method": {"name": "HSE06, without phonons or spin–orbit coupling, but for the values that name the coupling", "program": "dft", "known_error": "In our tests HSE06 closed several narrow gaps, of up to 0.3 eV, and an optical one of 0.75 eV. A zero can also be false where the real crystal has a lower symmetry."}, "notes": ["The calculation keeps the crystal's symmetry, so it could miss a gap that needs orbitals or charges to order, or atoms to pair."], "structure": {"cell": {"a": 9.883, "c": 8.018}, "sites": [["In", "4a", 0, 0, 0], ["Sn", "8d", 0.2725, 0.25, 0.125], ["Se", "16e", 0.0356, 0.2469, 0.8804]], "relaxed_in": "r²SCAN+rVV10", "starting_structure": "a calculated one from the Alexandria database"}, "values": {"band_gap_eV": 0.0, "band_gap_with_spin_orbit_eV": 0.0}, "ground_state": {"method": "r²SCAN+rVV10", "program": "dft", "energy_above_hull_meV_per_atom": 71, "band_gap_eV": 0.0, "band_gap_with_spin_orbit_eV": 0.0, "magnetic_order": "none"}, "notes_on_the_results": {"notes": ["The valence and conduction bands overlap, by at least 0.59 eV.", "When HSE06 is made self-consistent with spin–orbit coupling, any gap is still under 0.05 eV."]}, "run_times": {"this_property": ["HSE06 single point with band energies (14 atoms, 45 k-points, bands at 8 k-points): 58 s on 16 vCPUs (AMD EPYC).", "HSE06+SOC single point with band energies (14 atoms, 45 k-points, bands at 3 k-points): 11 min on 16 vCPUs (AMD EPYC).", "Together these used 3.1 vCPU-hours."]}}